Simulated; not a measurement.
{"formula": "Sr2AgAu3Ge4", "space_group": "P-4m2", "property": "electric field gradients and quadrupole couplings", "method": {"name": "r²SCAN", "program": "dft", "known_error": "These runs use's own PAW data, which differ from the ground state's."}, "notes": ["The gradients are for atoms at rest. Vzz is the tensor's principal value of largest size. A coupling is the size of eQVzz/h, for the isotope's tabulated quadrupole moment Q (Stone, IAEA, INDC(NDS)-0833, 2021). A site's number counts its element's sites in the structure's order.", "Spin–orbit coupling is left out, which can move the gradients at and beside Au. In our tests it moved some heavy elements' by next to nothing, and Bi's in Bi₂Se₃ by over half."], "caution": "Some of these results are doubtful; see the notes after them.", "values": {"sites": {"Sr": {"Vzz_1e21_V_per_m2": 2.2, "asymmetry": 0.06, "isotope": "87Sr", "quadrupole_coupling_size_MHz": 16.3, "highest_NQR_line_MHz": 2.71}, "Ag": {"Vzz_1e21_V_per_m2": -1.16, "asymmetry": 0.0}, "Au1": {"Vzz_1e21_V_per_m2": -3.63, "asymmetry": 0.0, "Vzz_axis": "along c", "isotope": "197Au", "quadrupole_coupling_size_MHz": 48.0, "highest_NQR_line_MHz": 24.0}, "Au2": {"Vzz_1e21_V_per_m2": -5.24, "asymmetry": 0.15, "Vzz_axis": "along c (towards a neighbouring Ge)", "isotope": "197Au", "quadrupole_coupling_size_MHz": 69.3, "highest_NQR_line_MHz": 34.8}, "Ge1": {"Vzz_1e21_V_per_m2": -6.95, "asymmetry": 0.0, "isotope": "73Ge", "quadrupole_coupling_size_MHz": 33.0, "highest_NQR_line_MHz": 5.49}, "Ge2": {"Vzz_1e21_V_per_m2": -7.02, "asymmetry": 0.0, "isotope": "73Ge", "quadrupole_coupling_size_MHz": 33.3, "highest_NQR_line_MHz": 5.54}, "Ge3": {"Vzz_1e21_V_per_m2": -2.66, "asymmetry": 0.62, "isotope": "73Ge", "quadrupole_coupling_size_MHz": 12.6, "highest_NQR_line_MHz": 2.03}}}, "structure": {"cell": {"a": 4.476, "c": 10.741}, "sites": [["Sr", "2g", 0, 0.5, 0.2475], ["Ag", "1a", 0, 0, 0], ["Au", "1b", 0.5, 0.5, 0], ["Au", "2g", 0, 0.5, 0.6297], ["Ge", "1c", 0.5, 0.5, 0.5], ["Ge", "1d", 0, 0, 0.5], ["Ge", "2g", 0, 0.5, 0.8665]], "relaxed_in": "r²SCAN", "starting_structure": "a calculated one from the Alexandria database"}, "ground_state": {"method": "r²SCAN", "program": "dft", "energy_above_hull_meV_per_atom": 17, "magnetic_order": "none"}, "notes_on_the_results": {"notes": ["By Löwdin's projections in the DFT code, Au1's d orbitals hold 9.60 electrons, and dxy + dx²−y² − (dxz + dyz)/2 − dz² is +0.02, with z along the axis of Vzz; Au2's d orbitals hold 9.53 electrons, and dxy + dx²−y² − (dxz + dyz)/2 − dz² is 0.00, with z along the axis of Vzz. These counts move charge from anions to cations, so they compare only between sites with like neighbours, and to about 0.03 electron. A positive imbalance makes Vzz more positive, but uneven p orbitals, which aren't counted, often outweigh it.", "The gradient at Au1 and Au2 is less sure than the known error says. Those of linear gold(I) were 11 to 38% too small, and those of square-planar gold(III) up to 1.9 mm/s off, most of all where the measured one is near zero.", "At Sr, Ag, Ge1, Ge2 and Ge3, a coarser mesh of k-points may change the gradient by up to a quarter, or by 0.04 × 10²¹ V/m² where it is small."]}, "run_times": {"this_property": ["r²SCAN single point with electric field gradients (10 atoms, 1,960 k-points): 4.4 min on 4 vCPUs (Intel Xeon).", "r²SCAN single point with electric field gradients on a coarser k-mesh as a check (10 atoms, 800 k-points): 1.9 min on 4 vCPUs (Intel Xeon).", "r²SCAN single point (10 atoms, 384 k-points): 31 s on 4 vCPUs (AMD EPYC).", "Together these used 27 vCPU-minutes."]}}